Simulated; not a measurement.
{"formula": "Cu2ZnSiTe2S2", "space_group": "C2", "property": "Seebeck coefficient against doping and temperature", "of": {"carriers": "electrons"}, "method": {"name": "Boltzmann equation at a constant relaxation time, on r²SCAN's bands with spin–orbit coupling", "program": "The DFT code and BoltzTraP2 26.3.1", "known_error": "In our only tests with gaps over 1 eV in r²SCAN, on three oxides and TiCoSb, whose gaps reach 2.2 eV, it fell short of all 14 measured coefficients, typically by a third."}, "notes": ["BoltzTraP2 interpolated the bands from 494 k-points that symmetry leaves distinct, and misses further points near the edges by about 2 meV.", "Each mass is that of one parabolic band with as many electrons and the same conductivity or Seebeck coefficient. Those are of the electrons alone, and count the undoped crystal's own among them.", "The values without an axis are for grains of all orientations side by side. In so low a symmetry the axes are the conductivity's principal ones, which are found anew at each doping and temperature.", "While one sign of carrier conducts, the coefficient depends on how the relaxation time changes with energy, and not on its length. The second set of values has scattering in proportion to the density of states, which in doped crystals missed measurements by more, nearly always falling short, and sometimes had the wrong sign.", "Doping only moves the Fermi level in the static crystal's bands, which is crude at 10²¹ per cm³. Phonon drag and polarons are left out, and whether the crystal can be so doped or so heated isn't calculated.", "The remaining notes are on the crystal's structure and ground state.", "r²SCAN puts Cu's and Ag's filled d levels too high, so such a compound's gap is typically 0.6 to 1.1 eV too narrow, and can close."], "caution": "Some of these results are doubtful; see the notes after them.", "structure": {"cell": {"a": 12.405, "b": 5.602, "c": 5.575, "beta": 115.35}, "sites": [["Cu", "4c", 0.2496, 0, 0.3062], ["Zn", "2a", 0, 0.4745, 0], ["Si", "2b", 0, 0.0402, 0.5], ["Te", "4c", 0.1335, 0.7689, 0.871], ["S", "4c", 0.1192, 0.245, 0.383]], "relaxed_in": "r²SCAN", "starting_structure": "a calculated one from the Open Quantum Materials Database"}, "values": {"net_doping_per_cm3": [1e+18, 1e+19, 1e+20, 1e+21], "seebeck_coefficient_microvolt_per_K": {"300 K": [-310, -166, -79, -32], "600 K": [-474, -289, -144, -65], "900 K": [-557, -371, -201, -94]}, "seebeck_coefficient_with_scattering_by_density_of_states_microvolt_per_K": {"300 K": [-217, -51, -29, 15], "600 K": [-335, -152, -50, 16], "900 K": [-420, -230, -84, 6]}, "seebeck_coefficient_by_axis_microvolt_per_K": {"best conducting": {"300 K": [-309, -166, -79, -36], "600 K": [-474, -290, -146, -72], "900 K": [-561, -375, -206, -103]}, "second": {"300 K": [-314, -170, -80, -35], "600 K": [-479, -294, -147, -72], "900 K": [-564, -378, -207, -104]}, "third": {"300 K": [-308, -162, -75, -22], "600 K": [-466, -282, -137, -43], "900 K": [-544, -358, -186, -62]}}, "conductivity_over_relaxation_time_1e18_per_ohm_m_s": {"300 K": [0.14, 1.2, 9.0, 55], "600 K": [0.1, 1.0, 8.4, 52], "900 K": [0.087, 0.84, 7.4, 48]}, "conductivity_over_relaxation_time_by_axis_1e18_per_ohm_m_s": {"best conducting": {"300 K": [0.15, 1.3, 9.9, 63], "600 K": [0.11, 1.1, 9.2, 61], "900 K": [0.096, 0.93, 8.3, 57]}, "second": {"300 K": [0.13, 1.2, 9.4, 60], "600 K": [0.11, 1.0, 8.7, 58], "900 K": [0.09, 0.87, 7.9, 55]}, "third": {"300 K": [0.13, 1.1, 7.9, 40], "600 K": [0.094, 0.89, 7.2, 37], "900 K": [0.074, 0.71, 6.2, 33]}}, "undoped_seebeck_coefficient_microvolt_per_K": {"600 K": -568, "900 K": -387}, "undoped_seebeck_coefficient_with_scattering_by_density_of_states_microvolt_per_K": {"600 K": -838, "900 K": -564}, "undoped_seebeck_coefficient_by_axis_microvolt_per_K": {"best conducting": {"600 K": -558, "900 K": -381}, "second": {"600 K": -582, "900 K": -405}, "third": {"600 K": -566, "900 K": -374}}, "undoped_conductivity_over_relaxation_time_1e18_per_ohm_m_s": {"600 K": 0.0002, "900 K": 0.013}, "undoped_conductivity_over_relaxation_time_by_axis_1e18_per_ohm_m_s": {"best conducting": {"600 K": 0.00022, "900 K": 0.014}, "second": {"600 K": 0.0002, "900 K": 0.013}, "third": {"600 K": 0.00018, "900 K": 0.011}}, "undoped_carriers_of_each_sign_per_cm3": {"600 K": 1500000000000000.0, "900 K": 1.2e+17}, "fermi_level_above_the_conduction_band_bottom_eV": {"300 K": [-0.02, 0.06, 0.19, 0.48], "600 K": [-0.12, 0.0, 0.17, 0.46], "900 K": [-0.27, -0.09, 0.12, 0.43]}, "conductivity_mass_in_electron_masses": {"300 K": [0.21, 0.23, 0.31, 0.52], "600 K": [0.27, 0.28, 0.34, 0.54], "900 K": [0.33, 0.34, 0.38, 0.58]}, "seebeck_mass_in_electron_masses": {"300 K": [0.24, 0.33, 0.59, 1.1], "600 K": [0.43, 0.47, 0.62, 1.1], "900 K": [0.58, 0.6, 0.69, 1.1]}, "highest_power_factor_over_relaxation_time_1e10_W_per_m_K2_s": {"300 K": 5.7, "600 K": 22, "900 K": 43}, "doping_at_that_power_factor_per_cm3": {"300 K": 7e+19, "600 K": 1e+21, "900 K": 1e+21}, "seebeck_coefficient_at_that_power_factor_microvolt_per_K": {"300 K": -92, "600 K": -65, "900 K": -94}, "with_a_coefficient_of_at_least_100_microvolt_per_K": {"highest_power_factor_over_relaxation_time_1e10_W_per_m_K2_s": {"300 K": 5.6, "600 K": 18, "900 K": 42}, "doping_at_that_power_factor_per_cm3": {"300 K": 6e+19, "600 K": 2e+20, "900 K": 8e+20}, "seebeck_coefficient_at_that_power_factor_microvolt_per_K": {"300 K": -101, "600 K": -101, "900 K": -101}}, "gap_of_these_bands_eV": 1.03}, "ground_state": {"method": "r²SCAN", "program": "dft", "energy_above_hull_meV_per_atom": 54, "magnetic_order": "none"}, "notes_on_the_results": {"notes": ["The bands have a gap of 1.03 eV, against a gap of 1.11 eV without spin–orbit coupling.", "Within 0.3 eV of their bottom, the conduction bands have minima at Γ (one valley) and at the zone-boundary point k = (0.5, 0.5, −0.5) (2 valleys, 0.10 eV higher). Here k is in the reciprocal axes of the conventional cell. Valleys with a barrier of under 15 meV between them count as one.", "The undoped values hang on the gap, and the coefficient above all on the assumption that electrons and holes have the same relaxation time. At 600 K they hold only for a perfect crystal, since a real one's defects can outnumber so few carriers. At 600 K the coefficient can be tens of μV/K off, since the sums count no state over 18 kT from the Fermi level. At 300 K the gap is too wide for the sums to give them.", "The highest power factor is sought among the dopings of 10¹⁷ to 10²¹ per cm³ that give the coefficient the carriers' own sign, and leave the Fermi level within 0.5 eV of the gap. At 600 and 900 K it is still rising at one of those limits. At 300, 600 and 900 K its coefficient is under 100 μV/K in size, so the carriers' own conduction of heat would leave a poor thermoelectric."]}, "run_times": {"this_property": ["r²SCAN+SOC single point with band energies, 3 runs (8 atoms, 48 k-points): from 23 s (bands at 65 k-points) to 59 s (bands at 230 k-points) on 16 vCPUs (AMD EPYC), summing to 2.2 min.", "r²SCAN+SOC single point with band energies (8 atoms, 48 k-points, bands at 5 k-points): 25 s on 4 vCPUs (AMD EPYC).", "BoltzTraP2, band interpolation and Boltzmann transport (8 atoms, 12 bands, 494 irreducible k-points): 34 s on 4 vCPUs (AMD EPYC).", "BoltzTraP2, band interpolation and search for valleys (8 atoms, 12 bands, 494 irreducible k-points): 29 s on 4 vCPUs (AMD EPYC).", "Together these used 42 vCPU-minutes."]}}